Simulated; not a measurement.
{"material": "amorphous SiO₂/largely crystalline HfO₂ with an oxide layer of 75% Zr and 25% Sc", "family": "dipole layers between amorphous silica and largely crystalline hafnia", "design": {"dopant": "Zr", "codopant": "Sc", "share": 25}, "added_cations_1e14_per_cm2": {"Sc": 1.81, "Zr": 5.44}, "method": "Learned potentials made this structure. NEP89 quenched the two films, and PET-MAD relaxed them, and then, with every mass set to 25 u, melted the middle of the stack at 5000 K, held it at 3200 K for 4.5 ps, cooled it to 1400 K in 9 ps and then to 100 K, and relaxed it. r²SCAN in our DFT code at 500 eV (PAW, Γ point, dipole correction) then relaxed it for up to 12 steps, towards 0.12 eV/Å. Atoms tagged 0 stayed where the potentials put them, and those tagged 2 moved as one body. The undoped stacks' and crystalline oxides' values were calculated beforehand in our DFT code, with the same PAW files. A threshold shift is the vacuum step of a blank, which is the same stack with a layer of HfO₂, less this stack's.", "check_against_measurements": {"summary": "This method missed its check against measured shifts twice. At first, against the stack with no layer, only three of La, Al, Y, Mg and Sc had the right sign, where four were asked. The blank was brought in after that, and Ti, Ta, Sr and three lanthanides were tried, the last with Y standing in for them in the melt. Differences between layers were then 0.32 V off (root mean square), where 0.25 was allowed and predicting no change gives 0.44. Against the blank, ten of the 11 shifts were too negative, and two of the three measured as positive weren't reproduced. The most negative shift was about twice the largest reported for it, and for the four new elements with negative measured shifts, differences were no better than predicting none. So the check supports a large change's direction, and not its size. Most measured doses are unknown, and two values are inferred from abstracts. The other elements, and the gap, thickness and energy, are unchecked.", "properties": {"threshold shift": {"bar": "missed, with differences between layers 0.32 V off, where 0.25 was allowed and predicting no change gives 0.44, and two of three measured positive shifts not reproduced", "least_change_taken_as_resolved": "0.75 V"}}}, "limits": "There is no silicon channel, gate metal or fixed charge, and the layer was put at the interface by hand. The potentials have no explicit long-range electrostatics. PET-MAD's energies favour large dipoles more than r²SCAN's do, so it probably exaggerates differences between layers. The slab's free faces can set its gap. The melt's height is fixed by an assumed volume for each oxide, which the added thickness mostly repeats.", "zero_of_the_shifts": "The blank only adds HfO₂ to HfO₂, which should shift nothing, yet its vacuum step lies 0.26 ± 0.05 V from that of the stack with no layer, for an unknown cause. So the zero of these shifts is unsure by about that much, and those from the blank were mostly more negative than the measured ones. This layer's mean shift is negative from the blank and positive from the stack with no layer, so the calculation doesn't show which way it moves a threshold.", "cells": 127, "threshold_shift_V": {"mean": -0.095, "standard_error": 0.066}, "added_thickness_angstrom": {"mean": 2.513, "standard_error": 0.021}, "slab_gap_r2SCAN_plus_HSE06_opening_eV": {"mean": 5.098, "standard_error": 0.033}, "energy_per_cation_from_crystalline_oxide_eV": {"mean": 0.353, "standard_error": 0.03}, "single_cells_shifts_V": [0.31, 0.03, -1.18, -0.22, -0.29, 1.16, 0.39, -0.39, -0.1, -0.14, 0.67, -1.75, -0.78, -0.57, 0.3, 0.56, -1.58, 0.73, 1.17, 0.74, -0.34, 0.18, 0.47, 0.02, -0.15, 1.09, -0.19, 0.73, -0.87, 0.38, 0.11, 0.21, -0.4, 0.25, 1.06, -0.17, 0.67, -0.04, 0.22, -2.03, -2.56, 0.3, -0.4, 0.54, -0.88, 0.36, 0.45, 0.72, 0.92, 0.07, 0.05, 0.04, -0.89, 0.92, 0.85, 0.72, -0.01, 0.1, -0.27, -0.26, -1.23, -0.67, -0.13, -0.16, 0.39, -0.29, 0.27, -0.29, -0.09, -1.32, -0.13, 0.16, 1.09, 0.42, -0.79, -0.08, -0.36, -1.26, -1.58, -0.2, -0.3, -0.97, -0.36, -1.48, -0.9, -0.78, -0.72, 0.4, 0.22, 0.66, -0.25, -0.72, -0.33, 0.92, 0.15, 0.03, -0.32, -1.23, 0.12, -0.31, -0.39, 0.97, -0.06, 1.75, -0.36, 1.43, 0.25, -0.23, -0.03, 0.08, -0.32, -1.12, 0.4, -0.15, 1.03, 0.75, -0.65, -0.2, -0.46, -0.77, 0.56, 0.21, -0.21, -2.03, -0.57, -0.26, -0.24], "report": "Means over 127 cells, each ± its standard error. Learned potentials melted, quenched and relaxed them, and r²SCAN relaxed their middles further.\nLeft out: 1 because the gap was under 0.2 eV.\nThreshold shift from the blank: −0.09 ± 0.07 V. Single cells scatter by 0.74 V, with quartiles of −0.39, −0.10 and +0.39 V.\nThat is a dipole of −0.03 ± 0.02 D for each added cation, counted positive where the hafnia's side is positive.\nFrom the stack with no layer, the shift would be +0.17 ± 0.07 V. The check against measurements didn't settle which zero is better. The two zeros give opposite signs here.\nFormal ionic charges on the same atoms, with no electronic screening, would give −0.27 ± 0.31 V from the blank.\nIn 4 of the cells, HSE06 at fixed atoms moves the shift by −0.03 ± 0.01 V. That isn't included.\nMeasured with Sc alone, in other stacks: −0.05 V for a whole film of its oxide, with fixed charge taken out (Adachi et al., ECS Transactions 11(4), 157, 2007).\nNo measured shift was compared for Zr.\nSc: effective coordination number 4.8, with Sc–O bonds of 2.07 Å. Of its oxygens, 36% also bind Si and 55% Hf. Its depths have a standard deviation of 2.0 Å.\nZr: effective coordination number 5.1, with Zr–O bonds of 2.07 Å. Of its oxygens, 34% also bind Si and 57% Hf. Its depths have a standard deviation of 1.7 Å.\nAgainst the stack with no layer, Si–O–Si bridges change by −2.2 ± 0.2 a cell, and oxygens on just one Si by +4.4 ± 0.3. Against the blank, whose HfO₂ itself opens about two bridges, they change by −0.2 ± 0.2 and +0.3 ± 0.3.\nThickness added to the stack with no layer: +2.51 ± 0.02 Å. The melt was held 2.54 Å taller, by an assumed 35.0 Å³ for each added cation with its oxygen, so this thickness mostly repeats an input.\nGap of the whole slab: 5.10 ± 0.03 eV, against 5.10 in the blank. It is r²SCAN's mean of 3.99 eV, plus the 1.11 eV that HSE06 adds in 4 of the cells.\nIn r²SCAN the highest filled state lies 95% on O, with 28% in the two unmelted outer layers. In r²SCAN the lowest empty state lies 38% on O, 32% on Hf, 23% on Zr, 6% on Sc, with 37% in the two unmelted outer layers. A state's shares are as our DFT code divides it among the atoms, and another division would give other shares.\nEnergy to take in a cation from Sc₂O₃ (space group 206, relaxed in r²SCAN in VASP) and ZrO₂ (space group 14, relaxed in r²SCAN in VASP): +0.35 ± 0.03 eV. It includes what the fast quench leaves in the glass.\nr²SCAN's root mean square force on the melted atoms was 0.16 eV/Å before it relaxed them. The largest force left in a cell has a median of 0.10 eV/Å, and is at most 1.05.", "run_times": ["melt and quench of 2 cells with the learned potential PET-MAD, 64 runs (167 atoms): 2,352 to 5,204 s each on 4 vCPUs (AMD EPYC, Intel Xeon).", "r²SCAN relaxation in our DFT code, 128 runs (167 atoms): 99 to 1,208 s each on 16 vCPUs (AMD EPYC, Intel Xeon).", "HSE06 single point in our DFT code, 4 runs (167 atoms): 460 to 646 s each on 16 vCPUs (AMD EPYC)."]}